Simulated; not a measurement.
{"formula": "SrRuRhSb2", "space_group": "I-4m2", "property": "plasma frequency and Fermi velocity", "method": {"name": "r²SCAN", "program": "The DFT code and BoltzTraP2 26.3.1", "known_error": "In our tests on 28 metals, its plasma frequencies missed the measured ones by 13% in the median and were mostly too high, most of all in the magnets Fe and FeSn, at 1.7 and 2.6 times the measured."}, "notes": ["BoltzTraP2 interpolated the bands from 180 irreducible k-points. The sums over the Fermi surface are at 300 K, without spin–orbit coupling. The plasma frequency is Drude's, unscreened. All electrons are taken to have one mean free path λ, which isn't calculated. Correlations that make electrons heavier are left out."], "values": {"plasma_frequency_eV": 3.65, "rms_fermi_velocity_1e5_m_per_s": 5.17, "resistivity_times_mean_free_path_1e-16_ohm_m2": 20.1, "lowest_plasma_frequency_eV": 3.14, "highest_plasma_frequency_eV": 4.51, "resistivity_times_mean_free_path_along_best_axis_1e-16_ohm_m2": 14.8, "resistivity_times_mean_free_path_along_worst_axis_1e-16_ohm_m2": 24.4}, "structure": {"cell": {"a": 4.372, "c": 11.914}, "sites": [["Sr", "2a", 0, 0, 0], ["Ru", "2c", 0, 0.5, 0.25], ["Rh", "2d", 0, 0.5, 0.75], ["Sb", "4e", 0, 0, 0.3664]], "relaxed_in": "r²SCAN", "starting_structure": "a calculated one from the Alexandria database"}, "ground_state": {"method": "r²SCAN", "program": "dft", "energy_above_hull_meV_per_atom": 57, "magnetic_order": "none"}, "notes_on_the_results": {"notes": ["The plasma frequency is 3.14 eV in the ab plane and 4.51 along c, with a root mean square of 3.65. On their own k-mesh, these sums have 0.43 states per eV and atom at the Fermi level.", "The resistivity times λ is 24.4 × 10⁻¹⁶ Ω m² in the ab plane and 14.8 along c, with a harmonic mean of 20.1."]}, "run_times": {"this_property": ["r²SCAN single point with band energies, 3 runs (5 atoms, 400 k-points): from 14 s (bands at 87 k-points) to 28 s (bands at 320 k-points) on 4 vCPUs (AMD EPYC), summing to 62 s.", "BoltzTraP2, band interpolation and Boltzmann transport, 2 runs (5 atoms, 4 bands): 6 s (87 irreducible k-points) and 6 s (180 irreducible k-points) on 4 vCPUs (AMD EPYC).", "Together these used 4.9 vCPU-minutes."]}}